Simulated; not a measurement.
{"formula": "Y2Pd3ZnGe4", "space_group": "P-4m2", "property": "orbital make-up of the electronic states", "method": {"name": "r²SCAN, with Löwdin's projections of the states", "program": "our DFT code", "known_error": "In our tests on 61 crystals, our DFT code and VASP agreed within 0.05 eV on a centre and 1 point on a share nine times in ten, but another choice of orbitals often changes a share by 10 to 60% of itself, and typically moves a centre by 0.1 eV, or by 0.3 for an early metal's d and 0.7 for a metal's p."}, "notes": ["Our DFT code projects the states on free atoms' orbitals, made orthogonal by Löwdin's method, and our own script averages over energy, so counts and shares are approximate.", "A shell's centre is the mean energy of the middle 80% of its filled states, over all its element's atoms, and its marks are the means around their 10% and 90% points. Its count includes its share of the bonds, so a formally empty shell has one too.", "In our tests against measurement (in arXiv:1505.05245 and arXiv:2007.11150), r²SCAN put the d states of Zn and Cd 1.6 to 3.2 eV too high.", "Energies are from the Fermi level, and states are counted down to −12 eV, or −17 for Y 4d, Zn 3d, Ge 4s and Ge 4p. A shell may have gaps between its marks, so its centre is a mean and needn't be a level. Weight in a distant band can pull a mark far out, and the centre too.", "Densities of states are of both spins, and are converged to about 5%, except beside narrow peaks and in dips. Those at the Fermi level are averaged over about 0.1 eV, so beside a steep edge they take in its tail.", "The rest of the states lies in shells that aren't named, such as most elements' outer s, or in no orbital, as between the atoms. Most metals' empty p shells aren't projected on, so their neighbours' counts and shares take in part of that weight.", "The d shell of Y is wide enough to take in part of the neighbours' states, so its weight in the filled states and at the Fermi level can be too high."], "values": {"filled_shells": {"Y 4d": {"electrons_per_atom": 2.0, "centre_eV": -2.51, "lower_mark_eV": -7.7, "upper_mark_eV": -0.4}, "Pd 4d": {"electrons_per_atom": 9.3, "centre_eV": -3.78, "lower_mark_eV": -5.4, "upper_mark_eV": -1.9}, "Zn 3d": {"electrons_per_atom": 9.9, "centre_eV": -7.62, "lower_mark_eV": -7.8, "upper_mark_eV": -7.3}, "Ge 4s": {"electrons_per_atom": 1.4, "centre_eV": -8.98, "lower_mark_eV": -11.0, "upper_mark_eV": -2.8}, "Ge 4p": {"electrons_per_atom": 3.0, "centre_eV": -3.38, "lower_mark_eV": -6.7, "upper_mark_eV": -0.7}}, "states_at_the_fermi_level_per_eV_per_atom": 0.29, "mean_states_per_eV_per_atom_in_ranges_from_the_fermi_level": {"−1.5 to 0 eV": 0.5, "−0.3 to 0 eV": 0.37, "0 to 0.3 eV": 0.28, "0 to 1.5 eV": 0.27}, "shares_at_the_fermi_level_percent": {"Ge 4p": 42, "Y 4d": 27, "Pd 4d": 18, "Ge 4s": 4, "the rest": 8}, "states_at_the_fermi_level_per_eV_per_atom_of_its_element": {"Y 4d": 0.39, "Pd 4d": 0.18, "Zn 3d": 0.012, "Ge 4s": 0.028, "Ge 4p": 0.3}}, "structure": {"cell": {"a": 4.083, "c": 10.93}, "sites": [["Y", "2g", 0, 0.5, 0.2414], ["Pd", "1a", 0, 0, 0], ["Pd", "2g", 0, 0.5, 0.6379], ["Zn", "1b", 0.5, 0.5, 0], ["Ge", "1c", 0.5, 0.5, 0.5], ["Ge", "1d", 0, 0, 0.5], ["Ge", "2g", 0, 0.5, 0.8606]], "relaxed_in": "r²SCAN", "starting_structure": "a calculated one from the Alexandria database"}, "ground_state": {"method": "r²SCAN", "program": "our DFT code", "energy_above_hull_meV_per_atom": 23, "magnetic_order": "none"}, "notes_on_the_results": {"notes": ["Within 1.5 eV of the Fermi level the density of states, per eV and atom and averaged over about 0.1 eV, is highest (0.63) at the lower end of that range. Within 1.5 eV of the Fermi level it is lowest (0.16) at +1.35 eV."]}, "run_times": {"this_property": ["Our DFT code, r²SCAN single point with density of states (10 atoms, 324 k-points, 1,536-point k-mesh for the density of states): 31 s on 16 vCPUs (AMD EPYC)."]}}